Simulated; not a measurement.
{"formula": "MgHfIn2", "space_group": "P4/mmm", "property": "orbital make-up of the electronic states", "method": {"name": "r²SCAN, with Löwdin's projections of the states", "program": "our DFT code", "known_error": "In our tests on 61 crystals, our DFT code and VASP agreed within 0.05 eV on a centre and 1 point on a share nine times in ten, but another choice of orbitals often changes a share by 10 to 60% of itself, and typically moves a centre by 0.1 eV, or by 0.3 for an early metal's d and 0.7 for a metal's p."}, "notes": ["Our DFT code projects the states on free atoms' orbitals, made orthogonal by Löwdin's method, and our own script averages over energy, so counts and shares are approximate.", "A shell's centre is the mean energy of the middle 80% of its filled states, over all its element's atoms, and its marks are the means around their 10% and 90% points. Its count includes its share of the bonds, so a formally empty shell has one too.", "Energies are from the Fermi level, and states are counted down to −17 eV. A shell may have gaps between its marks, so its centre is a mean and needn't be a level. Weight in a distant band can pull a mark far out, and the centre too.", "Densities of states are of both spins, and are converged to about 5%, except beside narrow peaks and in dips. Those at the Fermi level are averaged over about 0.1 eV, so beside a steep edge they take in its tail.", "The rest of the states lies in shells that aren't named, such as most elements' outer s, or in no orbital, as between the atoms. Most metals' empty p shells aren't projected on, so their neighbours' counts and shares take in part of that weight.", "These states are calculated without spin–orbit coupling, which would split Hf 5d and In 5p."], "caution": "The crystal's structure or ground state is in some doubt; see the notes after the results.", "values": {"filled_shells": {"Hf 5d": {"electrons_per_atom": 3.1, "centre_eV": -1.9, "lower_mark_eV": -5.4, "upper_mark_eV": -0.3}, "In 5s": {"electrons_per_atom": 1.2, "centre_eV": -5.99, "lower_mark_eV": -8.8, "upper_mark_eV": -1.9}, "In 5p": {"electrons_per_atom": 2.6, "centre_eV": -3.15, "lower_mark_eV": -7.1, "upper_mark_eV": -0.7}}, "states_at_the_fermi_level_per_eV_per_atom": 0.44, "mean_states_per_eV_per_atom_in_ranges_from_the_fermi_level": {"−1.5 to 0 eV": 0.53, "−0.3 to 0 eV": 0.5, "0 to 0.3 eV": 0.44, "0 to 1.5 eV": 0.51}, "shares_at_the_fermi_level_percent": {"Hf 5d": 46, "In 5p": 36, "In 5s": 8, "the rest": 10}, "states_at_the_fermi_level_per_eV_per_atom_of_its_element": {"Hf 5d": 0.81, "In 5s": 0.066, "In 5p": 0.32}}, "structure": {"cell": {"a": 3.134, "c": 8.898}, "sites": [["Mg", "1a", 0, 0, 0], ["Hf", "1b", 0, 0, 0.5], ["In", "2h", 0.5, 0.5, 0.252]], "relaxed_in": "r²SCAN", "starting_structure": "a calculated one from the Alexandria database"}, "ground_state": {"method": "r²SCAN", "program": "our DFT code", "energy_above_hull_meV_per_atom": 71, "magnetic_order": "none"}, "notes_on_the_results": {"notes": ["Within 1.5 eV of the Fermi level the density of states, per eV and atom and averaged over about 0.1 eV, is highest (0.69) at +0.70 eV. Within 1.5 eV of the Fermi level it is lowest (0.37) at the upper end of that range.", "The remaining notes are on the crystal's structure and ground state.", "The crystal's relaxation moved far from the starting structure.", "Another structure of this formula, one from Alexandria in space group P4/mmm too but with its atoms arranged differently, lies 65 meV per atom below the crystal."]}, "run_times": {"this_property": ["Our DFT code, r²SCAN single point with density of states (4 atoms, 484 k-points, 3,528-point k-mesh for the density of states): 42 s on 4 vCPUs (Intel Xeon)."]}}